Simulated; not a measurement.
{"formula": "Mg2Te3O8", "space_group": "C2/c", "property": "Seebeck coefficient against doping and temperature", "of": {"carriers": "electrons"}, "method": {"name": "Boltzmann equation at a constant relaxation time, on HSE06's bands with spin–orbit coupling, as our own script fitted them to its levels and r²SCAN's", "program": "The DFT code and BoltzTraP2 26.3.1", "known_error": "In our only tests with gaps over 1 eV in r²SCAN, on three oxides and TiCoSb, whose gaps reach 2.2 eV, it fell short of all 14 measured coefficients, typically by a third."}, "notes": ["BoltzTraP2 interpolated the bands from 286 k-points that symmetry leaves distinct, and misses further points near the edges by about 2 meV.", "Each mass is that of one parabolic band with as many electrons and the same conductivity or Seebeck coefficient.", "The values without an axis are for grains of all orientations side by side. In so low a symmetry the axes are the conductivity's principal ones, which are found anew at each doping and temperature.", "While one sign of carrier conducts, the coefficient depends on how the relaxation time changes with energy, and not on its length. The second set of values has scattering in proportion to the density of states, which in doped crystals missed measurements by more, nearly always falling short, and sometimes had the wrong sign.", "The highest power factor is sought among the dopings of 10¹⁷ to 10²¹ per cm³ that give the coefficient the carriers' own sign, and leave the Fermi level within 0.5 eV of the gap.", "Doping only moves the Fermi level in the static crystal's bands, which is crude at 10²¹ per cm³. Phonon drag and polarons are left out, and whether the crystal can be so doped or so heated isn't calculated.", "The remaining notes are on the crystal's structure and ground state.", "The gap in r²SCAN is typically 20 to 30% too narrow, by our tests."], "values": {"net_doping_per_cm3": [1e+18, 1e+19, 1e+20, 1e+21], "seebeck_coefficient_microvolt_per_K": {"300 K": [-656, -459, -273, -112], "600 K": [-743, -545, -348, -152], "900 K": [-772, -574, -375, -175]}, "seebeck_coefficient_with_scattering_by_density_of_states_microvolt_per_K": {"300 K": [-553, -356, -175, -84], "600 K": [-687, -490, -297, -139], "900 K": [-749, -551, -355, -172]}, "seebeck_coefficient_by_axis_microvolt_per_K": {"best conducting": {"300 K": [-679, -481, -293, -117], "600 K": [-752, -553, -355, -154], "900 K": [-774, -575, -376, -174]}, "second": {"300 K": [-608, -411, -226, -98], "600 K": [-725, -527, -332, -155], "900 K": [-773, -575, -378, -186]}, "third": {"300 K": [-668, -470, -282, -105], "600 K": [-736, -537, -339, -138], "900 K": [-761, -563, -364, -162]}}, "conductivity_over_relaxation_time_1e18_per_ohm_m_s": {"300 K": [0.013, 0.13, 1.3, 13], "600 K": [0.012, 0.12, 1.2, 11], "900 K": [0.011, 0.11, 1.1, 9.9]}, "conductivity_over_relaxation_time_by_axis_1e18_per_ohm_m_s": {"best conducting": {"300 K": [0.022, 0.22, 2.2, 25], "600 K": [0.022, 0.22, 2.2, 22], "900 K": [0.02, 0.2, 2.0, 19]}, "second": {"300 K": [0.012, 0.12, 1.1, 7.3], "600 K": [0.0081, 0.081, 0.79, 6.8], "900 K": [0.007, 0.07, 0.69, 6.4]}, "third": {"300 K": [0.0057, 0.057, 0.57, 5.9], "600 K": [0.0052, 0.052, 0.52, 4.8], "900 K": [0.0044, 0.044, 0.44, 4.0]}}, "fermi_level_above_the_conduction_band_bottom_eV": {"300 K": [-0.12, -0.06, 0.0, 0.1], "600 K": [-0.31, -0.19, -0.07, 0.07], "900 K": [-0.52, -0.34, -0.16, 0.04]}, "conductivity_mass_in_electron_masses": {"300 K": [2.1, 2.1, 2.2, 2.2], "600 K": [2.4, 2.4, 2.4, 2.5], "900 K": [2.7, 2.7, 2.7, 2.9]}, "seebeck_mass_in_electron_masses": {"300 K": [3.5, 3.5, 3.8, 4.1], "600 K": [3.5, 3.5, 3.4, 3.1], "900 K": [2.9, 2.9, 2.9, 2.6]}, "highest_power_factor_over_relaxation_time_1e10_W_per_m_K2_s": {"300 K": 17, "600 K": 27, "900 K": 30}, "doping_at_that_power_factor_per_cm3": {"300 K": 6e+20, "600 K": 7e+20, "900 K": 9e+20}, "seebeck_coefficient_at_that_power_factor_microvolt_per_K": {"300 K": -146, "600 K": -178, "900 K": -188}, "gap_of_these_bands_eV": 4.76}, "structure": {"cell": {"a": 12.64, "b": 5.232, "c": 11.616, "beta": 98.52}, "sites": [["Mg", "8f", 0.2322, 0.1917, 0.3528], ["Te", "4e", 0, 0.8405, 0.25], ["Te", "8f", 0.1366, 0.1881, 0.0568], ["O", "8f", 0.0804, 0.0659, 0.3528], ["O", "8f", 0.1143, 0.1334, 0.636], ["O", "8f", 0.2005, 0.3544, 0.1926], ["O", "8f", 0.2369, 0.4916, 0.9733]], "relaxed_in": "r²SCAN", "starting_structure": "a calculated one from the Materials Project"}, "ground_state": {"method": "r²SCAN", "program": "dft", "energy_above_hull_meV_per_atom": 0, "magnetic_order": "none"}, "notes_on_the_results": {"notes": ["The bands are r²SCAN's, corrected by a fit to HSE06's own levels at 36 k-points. Near the edges the fit misses a point that is left out of it by about 6 meV, on average.", "The bands have a gap of 4.76 eV, against a gap of 3.91 eV in r²SCAN with spin–orbit coupling.", "Within 0.3 eV of their bottom, the conduction bands have minima at the zone-boundary point k = (1, 0, 0) (one valley) and at the zone-boundary point k = (1, 0, −0.5) (one valley, 0.05 eV higher). Here k is in the reciprocal axes of the conventional cell. Valleys with a barrier of under 15 meV between them count as one."]}, "run_times": {"this_property": ["r²SCAN+SOC single point with band energies, 9 runs (26 atoms, 24 k-points): from 17 s (bands at 6 k-points) to 1.9 min (bands at 64 k-points) on 16 vCPUs, summing to 7.2 min.", "Gaussian-process model of a hybrid's correction to the bands, 3 runs: 1 to 3 s each on 4 vCPUs (AMD EPYC), summing to 5 s.", "HSE06+SOC single point with band energies, 5 runs (26 atoms, 15 k-points, bands at 6 k-points, light settings): 85 s to 1.9 min each on 32 vCPUs (AMD EPYC), summing to 8.1 min.", "BoltzTraP2, band interpolation and Boltzmann transport (26 atoms, 14 bands, 286 irreducible k-points): 5 s on 4 vCPUs (AMD EPYC).", "BoltzTraP2, band interpolation and search for valleys (26 atoms, 14 bands, 286 irreducible k-points): 4 s on 4 vCPUs (AMD EPYC).", "Together these used 6.3 vCPU-hours."]}}